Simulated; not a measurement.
{"formula": "PrSc3(BO3)4", "space_group": "C2/c", "property": "surface energy and band edges", "of": {"face": "(1 0 -2)", "termination": "half a plane of B4O12, with PrSc3 at 1.33 Å beneath it as cut"}, "method": {"name": "r²SCAN on a slab, with HSE06 for the band edges that are marked so", "program": "our DFT code", "known_error": "In our tests on ten faces, ionisation energies were on average 0.4 eV off in HSE06 and 0.8 in r²SCAN, and up to 1.1 and 1.7 too low (MgO), and seven faces' affinities 0.3 and 0.4 eV off on average, and up to 0.9 and 1.2; the surface energy is untested."}, "notes": ["The band edges are the crystal's own, and leave out the face's states in the gap.", "The cut leaves half of one plane on each side, and a face that ends in a whole plane can have very different values.", "The cut breaks 12.0 Sc–O (2.05 to 2.14 Å) and 2.4 Pr–O (2.45 Å) bonds per nm², for the two new faces together.", "The band edges leave out the 4f levels of Pr, which may really lie in the gap and set the ionisation energy or the affinity.", "The slab is bare and stoichiometric. A learned potential (PET-OMat) chose its cut and starting positions, from which r²SCAN relaxed it, with its middle held. A reconstruction may have been missed.", "The remaining notes are on the crystal's structure and ground state.", "Pr is calculated as trivalent, with its 4f electrons held in the core, so their moment and levels are left out. Its PAW file is pslibrary's, regenerated with an added f projector that was set by agreement with VASP.", "Pr's filled 4f level can really lie above the anions' bands, and narrow the gap greatly.", "The gap in r²SCAN is usually too narrow, unless a real 4f level lies inside it."], "caution": "Some of these results are doubtful; see the notes after them.", "values": {"surface_energy_J_per_m2": 1.38, "ionisation_energy_eV": 7.71, "electron_affinity_eV": 2.67, "ionisation_energy_hse06_eV": 8.6, "electron_affinity_hse06_eV": 2.14, "gap_at_face_eV": 3.68, "filled_surface_states_above_valence_top_eV": 0.95, "empty_surface_states_below_conduction_bottom_eV": 0.4, "tensile_surface_stress_averaged_over_directions_N_per_m": 0.7, "outer_atoms_move_out_from_slab_middle_A": {"O": {"least": -0.63, "greatest": 0.12}, "B": {"least": -0.26, "greatest": 0.01}}}, "structure": {"cell": {"a": 7.723, "b": 9.862, "c": 12.039, "beta": 105.2}, "sites": [["Pr", "4e", 0, 0.0347, 0.25], ["Sc", "4e", 0, 0.5745, 0.25], ["Sc", "8f", 0.0479, 0.2503, 0.5251], ["B", "8f", 0.2018, 0.3042, 0.2261], ["B", "8f", 0.2456, 0.0246, 1.0001], ["O", "8f", 0.069, 0.2364, 0.1483], ["O", "8f", 0.0982, 0.0903, 0.9323], ["O", "8f", 0.1117, 0.4051, 0.9317], ["O", "8f", 0.1617, 0.2716, 0.7053], ["O", "8f", 0.2026, 0.4422, 0.2402], ["O", "8f", 0.2468, 0.1151, 0.4949]], "relaxed_in": "r²SCAN", "starting_structure": "a measured one from the Crystallography Open Database", "slab": {"atoms": 240, "thickness_A": 15.9, "surface_cell": {"a": 9.86, "b": 16.91, "gamma": 90.0}}}, "ground_state": {"method": "r²SCAN", "program": "our DFT code", "energy_above_hull_meV_per_atom": 0, "magnetic_order_without_4f_moments": "none"}, "notes_on_the_results": {"notes": ["Relaxing moves O atoms by up to 1.2 Å, so the values are of a face that has rearranged, and may no longer end as it was cut.", "Another cut of this face gives 1.42 J/m²."]}, "run_times": {"this_property": ["The learned potential PET-OMat, first guess at the structure, which DFT may not use (40 atoms): 15 s on 4 vCPUs (AMD EPYC).", "The learned potential PET-OMat, screening and relaxations of candidate slabs, 4 runs: from 10 s (at most 128 atoms) to 29 min (at most 128 atoms, 13 faces) on 16 vCPUs, summing to 35 min.", "Our DFT code, r²SCAN relaxation in a fixed cell, 10 runs (cell with vacuum): from 23 s (40 atoms, 9 k-points, 9 steps) to 4.0 min (240 atoms, 2 k-points, 8 steps) on 16 vCPUs, summing to 15 min.", "Our DFT code, r²SCAN single point, 18 runs: from 10 s (40 atoms, 60 k-points) to 2.9 min (240 atoms, 6 k-points, cell with vacuum) on 16 vCPUs, summing to 19 min.", "Our DFT code, r²SCAN single point (40 atoms, 4 k-points, cell with vacuum): 35 s on 4 vCPUs (Intel Xeon).", "Our DFT code, r²SCAN single point with band energies, 5 runs (cell with vacuum): from 1.7 min (80 atoms, 16 k-points, bands at 20 k-points) to 7.0 min (240 atoms, 6 k-points, bands at 12 k-points) on 16 vCPUs (Intel Xeon), summing to 19 min.", "Our DFT code, r²SCAN single point with band energies, 2 runs (40 atoms, bands at 1 k-point): 18 s (12 k-points) and 22 s (18 k-points) on 4 vCPUs (Intel Xeon).", "Our DFT code, HSE06 single point with band energies (40 atoms, 12 k-points, bands at 1 k-point): 3.1 min on 16 vCPUs (Intel Xeon).", "Our DFT code, HSE06 single point, 3 runs (cell with vacuum): from 6.4 min (40 atoms, 4 k-points) to 29 min (80 atoms, 2 k-points) on 16 vCPUs (Intel Xeon), summing to 55 min.", "Our DFT code, HSE06 single point, 2 runs (160 atoms, 2 k-points, cell with vacuum): 67 min to 2.8 h each on 32 vCPUs (Intel Xeon).", "Together these used 164 vCPU-hours.", "These runs were for 5 cuts of its faces together."]}}